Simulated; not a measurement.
{"formula": "GaAl3P4", "space_group": "P-43m", "property": "point defect", "of": {"defect": "Si on Al's site"}, "method": {"name": "HSE06 supercell at one k-point, with the atoms relaxed from where r²SCAN left them after a search in PBEsol, and corrected for its size, with r²SCAN's changes of energy in a larger supercell of 96 atoms", "program": "VASP 6.6.1, with our DFT code for the band gap and the permittivities, and pydefect 0.10.1 for the correction", "known_error": "Twenty donors' levels were 0.13 eV from measured ones on average, but the eight deeper than 0.1 eV were 0.3 off and the worst 1.2; those tests had no larger supercell and no relaxation in the hybrid."}, "notes": ["Charges from +1 to −1 were calculated, in a supercell of 48 atoms whose images lie 9.5 Å apart. There, at one mean-value k-point, away from Γ, VASP relaxed nine defect structures with PBEsol, and then, with r²SCAN, the best at each charge that the defect held. A relaxation stops, often at its first step in the second functional, once it is predicted to gain under 4 meV more in the first or 8 meV in the second, and that gain is counted. One that runs out of steps may have up to 50 meV left. The size correction (after Kumagai and Oba) uses a static permittivity of 10.0.", "A DX centre isn't ruled out, since the search has missed that deep state of charge −1 in other such donors. Only the nearest neighbours are listed, so longer bonds may be left out.", "A shallow level's depth isn't the hybrid's own, since the model takes its mass and permittivity from the study in r²SCAN.", "The remaining notes are on the crystal's structure and ground state.", "The gap in r²SCAN is typically 20 to 30% too narrow, by our tests."], "caution": "Some of these results are doubtful; see the notes after them.", "structure": {"cell": {"a": 5.474}, "sites": [["Ga", "1a", 0, 0, 0], ["Al", "3c", 0, 0.5, 0.5], ["P", "4e", 0.2502, 0.2502, 0.2502]], "relaxed_in": "r²SCAN", "starting_structure": "an ordered model of a disordered alloy, made by putting other elements into a structure from the Materials Project or the Crystallography Open Database and relaxing it with the learned potential PET-OMat"}, "values": {"host_band_gap_eV": 2.31, "stable_charges": [1, 0], "transition_levels": [{"charges": "+1/0", "above_valence_band_eV": 2.15, "below_conduction_band_eV": 0.16, "kind": "shallow donor"}]}, "ground_state": {"method": "r²SCAN", "program": "our DFT code", "energy_above_hull_meV_per_atom": 3, "magnetic_order": "none"}, "notes_on_the_results": {"notes": ["VASP then relaxed the perfect cell and three of the defect's structures in HSE06, on the same lattice. The perfect cell's atoms hardly moved. The valence-band top is the perfect cell's highest level, moved by r²SCAN's step from its k-point to the true top, and the gap of 2.3 eV is HSE06's by our DFT code.", "With r²SCAN, VASP also relaxed the states that are stable or nearly so in a larger supercell, of 96 atoms whose images lie 13.4 Å apart, and corrected them likewise. That changed their energies by +0.01 eV at +1. HSE06 wasn't run in that cell, and its energies at those charges are given the same changes.", "As the Fermi level rises through the gap, the defect's charge goes from +1 to 0. (+1/0) is shallow: no deeper state of its electron was found, and a hydrogen-like model with a calculated band mass of 1.2 free-electron masses binds it by roughly 0.16 eV. No negative state was found to be stable in the gap (though the crossing (+1/−1) lies only 0.29 eV inside the conduction band).", "Counting from the valence-band top, the study from r²SCAN's energies, in the same gap, has (+1/0) shallow, about 0.16 eV from the conduction-band bottom by a hydrogen-like model.", "At a charge of +1, it has 4 P at 2.29 Å, where Al had 4 P at 2.37 Å.", "At a charge of −1 it can rearrange, but the best such structure that was found misses being stable by 0.73 eV where it comes nearest: it has 3 P at 2.28 Å, where Al had 4 P at 2.37 Å, and lies 1.2 Å off the site.", "In HSE06 some of the charge is in a band at a charge of 0, so that state is left out.", "The defect's own relaxation in HSE06 gained 0.00 eV at +1 and 0.02 eV at −1.", "These further numbers aren't settled. A state at a charge of 0 isn't counted, since some of the charge is in a band. If it is counted, then by HSE06's own states, at +1, 0 and −1, (+1/0) lies 0.04 eV inside the conduction band. The energy of so spread an electron depends on the cell. At its one k-point, the perfect crystal's lowest empty level lies 0.49 eV above the conduction-band bottom, and the electron gains up to 0.13 eV by exchange with itself."]}, "run_times": {"this_property": ["Our DFT code, r²SCAN single point (8 atoms, 54 k-points): 3 s on 4 vCPUs (AMD EPYC 9R45).", "Our DFT code, HSE06 single point with band energies (8 atoms, 54 k-points, bands at 1 k-point): 11 s on 16 vCPUs (AMD EPYC).", "Our DFT code, r²SCAN single point with band energies (8 atoms, 108 k-points, bands at 4 k-points): 4 s on 4 vCPUs (AMD EPYC).", "Our DFT code, r²SCAN DFPT Γ-point phonons, permittivity and Born charges with their ground state (8 atoms, 5×5×5 k-mesh, 5×5×5 k-mesh for the density and further k-points of its own for the field's response): 39 s on 4 vCPUs (Intel Xeon 6975P-C).", "pydefect, finite-size charge corrections, 11 runs: 2 s each on 4 vCPUs (AMD EPYC), summing to 22 s.", "Its runs, timed or not, include those on the perfect crystal, and the semilocal search for the defect's structures."]}}